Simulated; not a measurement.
{"formula": "Sr6SbP3", "space_group": "P2_1/m", "property": "refractive index and optical absorption", "method": {"name": "r²SCAN+rVV10 by independent particles, moved to HSE06's gap, without excitons, local fields, phonons or spin–orbit coupling", "program": "dft", "known_error": "In our tests on 54 crystals with direct gaps over 1.2 eV, it missed the refractive index measured below the gap by 3% on average, while Abbe numbers were about a quarter too high, and absorption near the edge was often only half the measured."}, "notes": ["If p, d or f levels of Sb form a band edge, spin–orbit coupling mixes them, which can brighten a weak or forbidden transition, though not one that parity forbids, and can shrink the spread between polarisations.", "The onsets share the error of HSE06's gap. In our tests on 150 semiconductors to which it gave 1 to 4 eV, HSE06 missed the measured gap by 0.3 eV on average, and was up to about 1 eV too narrow in ionic ones.", "The remaining notes are on the crystal's structure and ground state.", "Without spin–orbit coupling, a narrow gap in r²SCAN+rVV10 of a compound of Sb, Te, Hg or Tl can be too wide as well as too narrow."], "caution": "Some of these results are doubtful; see the notes after them.", "structure": {"cell": {"a": 12.219, "b": 4.603, "c": 12.625, "beta": 106.86}, "sites": [["Sr", "2e", 0.0344, 0.25, 0.399], ["Sr", "2e", 0.099, 0.25, 0.941], ["Sr", "2e", 0.3787, 0.25, 0.5472], ["Sr", "2e", 0.5776, 0.25, 0.9104], ["Sr", "2e", 0.7015, 0.25, 0.2364], ["Sr", "2e", 0.7786, 0.25, 0.7253], ["Sb", "2e", 0.4396, 0.25, 0.3001], ["P", "2e", 0.0498, 0.25, 0.1693], ["P", "2e", 0.335, 0.25, 0.9165], ["P", "2e", 0.817, 0.25, 0.4886]], "relaxed_in": "r²SCAN+rVV10", "starting_structure": "a guess, made by putting other elements into another crystal's structure, and relaxing or resizing it with learned potentials"}, "values": {"refractive_index_at_long_wavelengths": 2.66, "electronic_permittivity": 7.09, "refractive_index_at_589_nm": 3.36, "refractive_index_at_589_nm_by_polarisation": {"along b": 3.07, "at 25° from c": 3.36, "at 42° from a": 3.65}, "birefringence_at_long_wavelengths": 0.021, "birefringence_at_589_nm": 0.575, "abbe_number": null, "onset_of_direct_absorption_at_1_per_μm_eV": 1.44, "onset_above_band_gap_eV": 0.14, "onset_of_direct_absorption_at_10_per_μm_eV": 2.25, "direct_absorption_at_589_nm_per_μm": 7.5, "efficiency_of_an_ideal_solar_cell_0.5_μm_thick_by_direct_absorption_percent": 27.9}, "ground_state": {"method": "r²SCAN+rVV10", "program": "dft", "energy_above_hull_meV_per_atom": 2, "magnetic_order": "none"}, "notes_on_the_results": {"notes": ["Every transition is moved up by 0.21 eV, which makes the least direct gap 1.30 eV, as in HSE06. That is also its band gap.", "The transition across r²SCAN+rVV10's least direct gap, at Γ, is forbidden or nearly so: its Kane energy 2|p|²/m is under 0.01 eV. The first transition at that point whose mean Kane energy is 1 eV or more lies 0.11 eV higher.", "Some polarisation reaches 1 per μm at 1.40 eV, and at 2.09 eV all of them do, a spread of 0.69 eV. The first polarisation lies along b and the last at 33° from a, 90° apart.", "Up to 8 eV, the mean ε₂, smoothed, has a peak of 9.3 at 3.2 eV.", "Light of 589 nm lies above the direct gap, so the index there is the real part of a complex one, which we haven't tested and which can change fast with the wavelength. The mean index rises by 0.2759 from 656 to 486 nm, for an Abbe number of 8.5, which doesn't count, since the crystal absorbs at or near those wavelengths.", "Sunlight (AM1.5G) offers 35.8 mA/cm² above the band gap of 1.30 eV, of which a film 500 nm thick on a mirror, with no reflection at its front, absorbs 30.3. With only the radiative loss of a perfect absorber with that gap, a film's efficiency would be 27.9%."]}, "run_times": {"this_property": ["HSE06 single point with band energies (20 atoms, 18 k-points, bands at 7 k-points): 35 s on 32 vCPUs (AMD EPYC).", "r²SCAN+rVV10 single point with independent-particle optics, 2 runs (20 atoms, 24 k-points): 29 s (1 k-point for the optics, 93 empty bands) and 12 min (176 empty bands) on 16 vCPUs (AMD EPYC).", "Together these used 3.7 vCPU-hours."]}}